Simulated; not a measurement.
{"reaction": "ZrI4 + NH3 → ZrI3(NH2) + HI", "what": "Exchange of I in zirconium tetraiodide with NH3, in the gas", "ligands": {"NH2": "amido"}, "about": "Each species is calculated as one uncharged molecule in vacuum, in its lowest form found, whatever its form in a real solid, liquid or vapour. Molecules are chosen to fill series, and some have never been made.", "series": ["Exchange of I in MI4 with NH3, in the gas", "Exchange of X in ZrX4 with NH3, in the gas", "Exchange of I in ZrI4 with a co-reactant, in the gas"], "method": {"program": "The DFT code, in Gaussian basis sets, with all electrons and scalar relativity (X2C).", "structures": "Shapes, conformers and spins were searched with the learned potential OrbMol-v2. The lowest few of each spin were then relaxed in PBE0-D3(BJ), which also gave the harmonic vibrations. That used x2c-TZVPPall on C and H, and the energies' basis on other atoms.", "energies": "Single points on those structures, each with a search for lower electronic states, in x2c-TZVPPall (quadruple zeta from K on) with added diffuse functions, and with no counterpoise correction. Open shells are unrestricted, and so is a singlet where that lowers it. Each species has the spin that is lowest in ωB97M-V, which is the main method. ωB97M(2) is a double hybrid.", "CCSD(T)": "On restricted Hartree–Fock orbitals, in x2c-TZVPPall, plus MP2's change on going to x2c-QZVPPall with added diffuse functions. Hf to Hg instead have cc-pwCVTZ-PP and cc-pwCVQZ-PP, with core potentials. The valence is correlated, with any shells just under it, and the rest is frozen. It isn't extrapolated to a complete basis.", "thermal_terms": "An ideal gas at 1 bar, of rigid rotors with PBE0-D3(BJ)'s unscaled harmonic vibrations. The entropy of modes under about 100 cm⁻¹ is damped by Grimme's formula. Only one conformer counts, so entropies and free energies of floppy molecules are rough. All the methods share these terms, and the spin–orbit shift.", "charges_and_bond_orders": "Intrinsic charges and spin populations come from the DFT code's own form of intrinsic atomic orbitals, and bond orders are Wiberg–Mayer indices in similar orbitals.", "spin_orbit_coupling": "Its shift is that of self-consistent two-component PBE0, in a triple-zeta basis with spin–orbit core potentials on heavy atoms. A light degenerate radical has its first-order lowering instead, and a free F, Cl or Br atom has its hydride's shift plus that lowering (an atom's from the DFT code's built-in PBE atom)."}, "check_against_measurements": "This reaction counts as unchecked, as the check had too few cases like it. On 30 measured exchange enthalpies (nearly all the mean, per ligand, of replacing all of a centre's halides, methyls or hydrides with HF or water), ωB97M-V is off by a mean of 5 kJ/mol (11%), and passes the marks that were set beforehand.", "check_of_the_search": "Of 139 random reactions that were searched again, with 2.5 times the effort and other random starts, 0 of 263 species and 2 of 32 saddles came out over 4 kJ/mol lower. The largest fall in a barrier was 41 kJ/mol (13%). The reaction enthalpies moved by a mean of 0.1 kJ/mol (0.04%). That leaves out 1 whose repeat hadn't ended.", "products_less_reactants": {"enthalpy_at_298_K_kJ_per_mol": {"ωB97M-V": 58.2, "PBE0-D3(BJ)": 70.9, "r²SCAN-D4": 68.4, "ωB97M(2)": 73.3, "CCSD(T)": 70.7}, "agreement": "The 5 values agree on its sign. They span 15 kJ/mol, or 26% of ωB97M-V's.", "its_parts_kJ_per_mol": {"ωB97M-V electronic energy": 72.1, "spin–orbit shift": 0.8, "PBE0-D3(BJ) zero-point energy": -15.2, "heating to 298 K": 0.5}, "PBE0-D3(BJ)_entropy_at_298_K_J_per_mol_K": 34, "ωB97M-V_Gibbs_energy_at_1_bar_kJ_per_mol": {"298 K": 48, "500 K": 40, "700 K": 31}, "D3(BJ)_dispersion's_part_of_PBE0's_value_kJ_per_mol": 4.2}, "barrier": {"path": "One step, in the reactant's spin, in which one molecule of the co-reactant binds to the centre, and passes a hydrogen to the leaving ligand's donor atom. No other mechanism was searched, and one may be faster. Any complex of the two reactants isn't calculated here. Where a Lewis acid meets a base such as NH3 or H2O, the barrier from their complex can be higher by 100 kJ/mol or more.", "search": "It's the lowest found in 16 tries with the learned potential OrbMol-v2, refined in PBE0-D3(BJ). It was followed downhill to both sides in PBE0-D3(BJ) too.", "check_against_measurements": "This kind of step is unchecked, as the check had no such case. A check on 9 measured activation energies (of β-hydride elimination from alkyls of B, Al and Ga, and of the decay of SiH4, Si2H6 and GeH4) missed its marks, as only 5 gave a saddle in PBE0. With ωB97M-V added for such saddles, 9 of the same cases give one, and ωB97M-V is off by a mean of 10 kJ/mol (6.3%), and most on Si2H6, whose saddle lies under its products. Its changes between like molecules are 83% off, and too few are clear for a verdict.", "from_the_separate_reactants_to_the_saddle_without_tunnelling": {"enthalpy_at_298_K_kJ_per_mol": {"ωB97M-V": 73.3, "PBE0-D3(BJ)": 64.5, "r²SCAN-D4": 62.0, "ωB97M(2)": 83.9, "CCSD(T)": 79.0}, "agreement": "The 5 values agree on its sign. They span 22 kJ/mol, or 30% of ωB97M-V's.", "its_parts_kJ_per_mol": {"ωB97M-V electronic energy": 88.3, "spin–orbit shift": 0.7, "PBE0-D3(BJ) zero-point energy": -11.9, "heating to 298 K": -3.7}, "PBE0-D3(BJ)_entropy_at_298_K_J_per_mol_K": -126, "ωB97M-V_Gibbs_energy_at_1_bar_kJ_per_mol": {"298 K": 111, "500 K": 137, "700 K": 163}, "D3(BJ)_dispersion's_part_of_PBE0's_value_kJ_per_mol": -10.8}, "saddle_in_PBE0-D3(BJ)": {"imaginary_wavenumber_cm⁻¹": 418, "breaking": [{"bond": "N–H", "length_Å": 1.516, "order": 0.27}, {"bond": "Zr–I", "length_Å": 3.95, "order": 0.1}], "forming": [{"bond": "I–H", "length_Å": 1.765, "order": 0.68}, {"bond": "Zr–N", "length_Å": 2.066, "order": 0.87}], "moving_hydrogen's_intrinsic_charge_e": 0.12, "centre's_intrinsic_charge_e": 1.04, "atoms_Å": "Zr 0.000 0.000 0.000; I -0.318 -2.115 1.613; I -0.367 -0.383 -2.626; I 2.532 0.843 0.315; I -3.949 -0.086 0.010; N -1.192 1.557 0.650; H -2.525 0.885 0.391; H -1.262 1.790 1.635; H -1.279 2.413 0.113"}}, "rates": {"method": "Transition-state theory for this one path, with no tunnelling or recrossing, for a free precursor molecule in 100 Pa of the co-reactant. It's capped where the step or its reverse would outrun the collisions of hard spheres 5 Å across. Where the two bind by over about 90 kJ/mol, most of the precursor can be held as their complex, and reacts more slowly than this. It's the forward rate alone, in the high-pressure limit, so a small molecule at a reactor's pressure can be far slower, and a surface far faster. The rates aren't checked against measurements, and an error of 10 kJ/mol changes one 8-fold at 300 °C. The methods share their entropies, whose error can be tenfold too, and isn't in the spread.", "200 °C": {"log10_of_the_rate_per_s": {"ωB97M-V": -4.8, "PBE0-D3(BJ)": -3.8, "r²SCAN-D4": -3.5, "ωB97M(2)": -6.0, "CCSD(T)": -5.4}, "spread_across_methods_in_powers_of_ten": 2.4, "in_ωB97M-V": {"set_by": "the saddle", "ΔH_kJ_per_mol": 75, "log10_of_the_prefactor_of_exp(−ΔH/RT)_per_s": 3.5}}, "300 °C": {"log10_of_the_rate_per_s": {"ωB97M-V": -3.3, "PBE0-D3(BJ)": -2.5, "r²SCAN-D4": -2.3, "ωB97M(2)": -4.3, "CCSD(T)": -3.8}, "spread_across_methods_in_powers_of_ten": 2.0, "in_ωB97M-V": {"set_by": "the saddle", "ΔH_kJ_per_mol": 76, "log10_of_the_prefactor_of_exp(−ΔH/RT)_per_s": 3.6}}, "400 °C": {"log10_of_the_rate_per_s": {"ωB97M-V": -2.3, "PBE0-D3(BJ)": -1.6, "r²SCAN-D4": -1.4, "ωB97M(2)": -3.1, "CCSD(T)": -2.7}, "spread_across_methods_in_powers_of_ten": 1.7, "in_ωB97M-V": {"set_by": "the saddle", "ΔH_kJ_per_mol": 78, "log10_of_the_prefactor_of_exp(−ΔH/RT)_per_s": 3.8}}}, "species": [{"species": "ZrI4", "name": "zirconium tetraiodide", "formula": "I4Zr", "spin": "singlet", "starts_relaxed": {"by the learned potential": 16, "by DFT, until clearly higher": 3}, "in_PBE0-D3(BJ)": {"bonds_to_the_centre": [{"ligand": "I", "count": 4, "distances_Å": {"Zr–I": 2.676}, "bond_order": 1.17, "relaxed_force_constant_N_per_m": 172, "ligand's_intrinsic_charge_e": -0.21}], "angles_degrees": {"I–Zr–I": [109, 110]}, "centre's_charge_e": {"intrinsic": 0.84, "Bader": 1.98}, "dipole_moment_D": 0.0, "highest_filled_level_eV": -7.91, "orbital_gap_eV": 4.91, "zero_point_energy_kJ_per_mol": 7.1, "entropy_at_298_K_J_per_mol_K": 421, "strongest_harmonic_infrared_bands_[cm⁻¹,km/mol]": [[262, 151]], "atoms_Å": "Zr 0.000 0.000 0.000; I 0.638 -2.595 0.143; I 0.110 0.806 -2.549; I 1.727 1.428 1.462; I -2.477 0.365 0.943"}}, {"species": "NH3", "name": "ammonia", "formula": "H3N", "smiles": "N", "spin": "singlet"}, {"species": "ZrI3(NH2)", "name": "amidotriiodozirconium", "formula": "H2I3NZr", "spin": "singlet", "starts_relaxed": {"by the learned potential": 24, "by DFT, until clearly higher": 3}, "in_PBE0-D3(BJ)": {"bonds_to_the_centre": [{"ligand": "I", "count": 3, "distances_Å": {"Zr–I": 2.702}, "bond_order": 1.1, "relaxed_force_constant_N_per_m": 153, "ligand's_intrinsic_charge_e": -0.28}, {"ligand": "NH2", "count": 1, "distances_Å": {"Zr–N": 1.98}, "bond_order": 1.2, "relaxed_force_constant_N_per_m": 353, "ligand's_intrinsic_charge_e": -0.22}], "angles_degrees": {"I–Zr–I": [109, 110, 114], "I–Zr–N": [107, 108]}, "centre's_charge_e": {"intrinsic": 1.06, "Bader": 2.14}, "dipole_moment_D": 2.66, "highest_filled_level_eV": -7.62, "orbital_gap_eV": 5.03, "zero_point_energy_kJ_per_mol": 68.5, "entropy_at_298_K_J_per_mol_K": 441, "strongest_harmonic_infrared_bands_[cm⁻¹,km/mol]": [[257, 83], [481, 164], [670, 102], [1516, 69], [3550, 108]], "atoms_Å": "Zr 0.000 0.000 0.000; I 2.032 -0.572 -1.687; I -0.303 2.635 0.500; I 0.350 -1.367 2.312; N -1.674 -0.629 -0.850; H -1.772 -1.472 -1.400; H -2.570 -0.163 -0.784"}}, {"species": "HI", "name": "hydrogen iodide", "formula": "HI", "smiles": "I", "spin": "singlet"}], "run_times": ["search over shapes, conformers and spins, with the learned potential OrbMol-v2, 4 runs (2 to 7 atoms): 10 to 27 s each on 4 vCPUs (AMD EPYC).", "PBE0-D3(BJ) relaxations and vibrations, in the DFT code, 2 runs (5 to 7 atoms): 776 to 786 s each on 8 vCPUs (AMD EPYC).", "single points in four functionals, with PBE0's charges and bond orders, in the DFT code, 3 runs (5 to 9 atoms): 171 to 194 s each on 8 vCPUs (AMD EPYC).", "PBE0-D3(BJ) relaxations and vibrations, in the DFT code, 2 runs (2 to 4 atoms): 7 to 9 s each on 4 vCPUs (AMD EPYC).", "single points in four functionals, with PBE0's charges and bond orders, in the DFT code, 2 runs (2 to 4 atoms): 8 to 15 s each on 4 vCPUs (AMD EPYC).", "PBE0 single points without and with spin–orbit coupling, in the DFT code, 4 runs (2 to 7 atoms): 3 to 25 s each on 4 vCPUs (AMD EPYC).", "CCSD(T) in a triple-zeta basis, and MP2 in a quadruple-zeta one, in the DFT code, 2 runs (5 to 7 atoms): 150 to 165 s each on 16 vCPUs (AMD EPYC).", "CCSD(T) in a triple-zeta basis, and MP2 in a quadruple-zeta one, in the DFT code, 2 runs (2 to 4 atoms): 3 s each on 4 vCPUs (AMD EPYC).", "search for the saddle point, with the learned potential OrbMol-v2 (9 atoms): 114 s on 4 vCPUs (AMD EPYC).", "PBE0-D3(BJ) saddle search and vibrations, in the DFT code (9 atoms): 1,362 s on 8 vCPUs (AMD EPYC).", "PBE0 single points without and with spin–orbit coupling, in the DFT code (9 atoms): 20 s on 8 vCPUs (AMD EPYC).", "CCSD(T) in a triple-zeta basis, and MP2 in a quadruple-zeta one, in the DFT code (9 atoms): 198 s on 32 vCPUs (AMD EPYC)."]}